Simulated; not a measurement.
{"formula": "La4RhTe3", "space_group": "P2/c", "property": "Bader charges", "method": {"name": "r²SCAN+rVV10, with Bader's analysis of the density", "program": "our DFT code", "known_error": "In our tests on over 100 crystals, our DFT code's and VASP's mean charges of an element differed by 0.01 e in the median, and by about 0.3 e at most, in perchlorates, where our DFT code's match a calculation with all the electrons."}, "notes": ["Sites are numbered by element in the order of the structure's list, and are given only where an element's atoms differ by 0.05 e or more.", "A Bader charge is not an oxidation state: in a salt it's usually smaller, and in an alloy it also counts how the atoms share the space.", "Our own script averages the atoms' charges, and gives any maximum of the density on a bond between two like atoms of a non-metal or metalloid to those atoms.", "Electrons between the atoms, as in an electride, count as an atom's unless the density has a maximum there.", "The values leave out spin–orbit coupling."], "caution": "The crystal's structure or ground state is in some doubt; see the notes after the results.", "structure": {"cell": {"a": 7.963, "b": 9.107, "c": 7.618, "beta": 108.92}, "sites": [["La", "4g", 0.2114, 0.1124, 0.0163], ["La", "4g", 0.2351, 0.3509, 0.4809], ["Rh", "2e", 0, 0.125, 0.25], ["Te", "2e", 0, 0.6198, 0.25], ["Te", "2f", 0.5, 0.3827, 0.25], ["Te", "2f", 0.5, 0.8775, 0.25]], "relaxed_in": "r²SCAN+rVV10", "starting_structure": "a calculated one from the Alexandria database"}, "values": {"mean_charges_e": {"La": 1.5, "Rh": -2.01, "Te": -1.33}, "charges_of_unlike_sites_e": {"La1": 1.45, "La2": 1.56}, "mean_basin_volumes_Å3": {"La": 24.3, "Rh": 35.0, "Te": 43.0}}, "ground_state": {"method": "r²SCAN+rVV10", "program": "our DFT code", "energy_above_hull_meV_per_atom": 31, "magnetic_order": "ferromagnetic", "kind_of_order_is_decided_in_this_method": false}, "notes_on_the_results": {"notes": ["The remaining notes are on the crystal's structure and ground state.", "The magnetic order is undecided, since the lowest states are too close to rank with confidence. DFT often gives a metal weak moments that the real one lacks, so this one's may not be real."]}, "run_times": {"this_property": ["Our DFT code, r²SCAN+rVV10 single point with Bader charges (16 atoms, 180 k-points, spin-polarised): 2.8 min on 16 vCPUs (AMD EPYC)."]}}